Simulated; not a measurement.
{"conductor": "WC (WC type)", "boundary": "(41-52) twin boundary", "disorientation_deg": 47, "series": ["The resistance of grain boundaries in WC (WC type): twins by 180° about the boundary's normal", "The resistance of the (41-52) twin boundary in WC type conductors"], "method": "Landauer transmission at zero bias between two semi-infinite perfect crystals, from plane-wave PAW DFT in our DFT code, in r²SCAN, PBEsol, LAK (the meta-GGA of Lebeda, Aschebrock and Kümmel) and PBEsol+SOC (with spin–orbit coupling), all on one structure. The junction's potential comes from a slab of 268 atoms, with about 25 Å or more of each crystal, k-points that span 57 Å or more, Fermi–Dirac occupations at 300 K and no search for lower electronic states. Each crystal's potential comes from a bulk run of its own. The plane waves fade out smoothly around 390 eV in r²SCAN, 390 eV in PBEsol, 570 eV in LAK and 390 eV in PBEsol+SOC. The conductance per area, G, is averaged over the electrons' energies at 300 K, with the atoms at rest, and is summed over 1,014 inequivalent k-points in r²SCAN, which the program refined. With G₁ and G₂ the perfect crystals' ballistic conductances, the specific resistance is 1/G − (1/G₁ + 1/G₂)/2, a formula that takes the arriving electrons' directions to be randomised. 1 fΩ m² is 10⁻¹⁵ Ω m². In r²SCAN, PBEsol, LAK and PBEsol+SOC we left out the program's second self-consistent run, at 300 K and on refined k-points.", "structure_found_by": "The clean boundary is flat, ordered and at 0 K. 1,026 trials on interatomic potentials, ranked by the learned potential PET-MAD, proposed its forms, at the crystal's own composition. r²SCAN relaxed the best in a periodic bicrystal, whose boundaries are about 13 Å apart, and this is the lowest that ended soundly, or the simplest that ties with it. It was then set between two perfect crystals at r²SCAN's lattice, which were held at the offset of that bicrystal's grains, and r²SCAN relaxed the 19 Å between them again, in a slab with about 7 Å or more of each.", "tests": "On 15 ordered grain boundaries in 11 conductors, 25 Å of each crystal in the slab changed the resistance by at most 0.5%. Relaxing a region about 10 Å thicker around each of those boundaries changed its resistance by at most 2%. As a second code, SIESTA with TBtrans repeated 200 of our smaller ordered boundaries in PBEsol, on the same structures and by the same formula. Of those, 95 had a guest, and 183 were drawn at random. It gave no result on 2 more. Our DFT code's whole resistance differed from SIESTA's by a median 1.3%, and by at most 20%.", "lab_check": "We found no usable measurement of the resistance of a boundary or fault in such a compound. On elemental metals' clean boundaries this method missed its lab check, as in earlier studies, since real polycrystals resisted up to several times as much.", "results": {"r²SCAN": {"specific_resistance_fOhm_m2": 7.72, "conductance_per_fOhm_m2": 0.0878, "perfect_crystal's_ballistic_conductance_per_fOhm_m2": 0.273, "percent_of_channels_reflected": 67.8, "program's_estimate_of_the_k_sum's_error_in_the_conductance_percent": 0.8}, "PBEsol": {"specific_resistance_fOhm_m2": 7.14, "conductance_per_fOhm_m2": 0.09607, "perfect_crystal's_ballistic_conductance_per_fOhm_m2": 0.306, "percent_of_channels_reflected": 68.6, "program's_estimate_of_the_k_sum's_error_in_the_conductance_percent": 0.8}, "LAK": {"specific_resistance_fOhm_m2": 8.34, "conductance_per_fOhm_m2": 0.07587, "perfect_crystal's_ballistic_conductance_per_fOhm_m2": 0.206, "percent_of_channels_reflected": 63.2, "program's_estimate_of_the_k_sum's_error_in_the_conductance_percent": 0.6}, "PBEsol+SOC": {"specific_resistance_fOhm_m2": 7.58, "conductance_per_fOhm_m2": 0.08934, "perfect_crystal's_ballistic_conductance_per_fOhm_m2": 0.277, "percent_of_channels_reflected": 67.7, "program's_estimate_of_the_k_sum's_error_in_the_conductance_percent": 0.8}}, "range_across_methods_as_percent_of_their_mean": 15.6, "resistivity_that_one_such_boundary_across_a_line_every_10_nm_would_add_uOhm_cm": {"r²SCAN": 77.2, "PBEsol": 71.4, "LAK": 83.4, "PBEsol+SOC": 75.8}, "copper_calculated_likewise": {"boundary": "Σ5 (210)[001] symmetric tilt boundary", "specific_resistance_fOhm_m2": {"r²SCAN": 0.142, "PBEsol": 0.14, "LAK": 0.146}, "this_boundary's_over_that": {"r²SCAN": 54, "PBEsol": 51, "LAK": 57}}, "the_boundary": {"about": "In r²SCAN, for the clean boundary in the periodic bicrystal. A bond joins unlike atoms within 2.75 Å. An atom is disturbed if its neighbours lie, as a root mean square, over a tenth of the shortest bond from their places in either grain.", "lattice_constants_A": [2.913, 2.913, 2.836], "energy_J_m2": 3.919, "excess_volume_A3_per_A2": 0.23, "repeat's_area_A2": 40.6, "the_boundary's_plane_is": "no mirror or glide plane", "disturbed_atoms_per_nm2": 46.8, "net_bonds_missing_per_nm2": 9.9, "shortest_distances_A": {"bicrystal": {"C–C": 1.48, "C–W": 2.06, "W–W": 2.57}, "bulk": {"C–C": 2.84, "C–W": 2.2, "W–W": 2.84}}}, "its_electrons": {"method": "r²SCAN", "percent_reflected_at_0.15_eV_below_the_Fermi_level_at_it_and_0.15_eV_above": [70, 68, 64], "least_and_most_Bader_charge_e": {"between_the_crystals": {"C": [-1.53, -0.96], "W": [0.9, 1.54]}, "in_the_lower_crystal": {"C": -1.49, "W": 1.49}}}, "structure": {"repeat_in_the_plane_A": [[6.3756, 0.0, 0.0], [1.1919, 6.3683, 0.0]], "lower_crystal": {"fills_the_heights_below_A": 3.031, "vectors_A": [[6.3756, 0.0, 0.0], [1.1919, 6.3683, 0.0], [-0.6653, 2.7888, 0.5131]], "atoms_A": [["W", 8.397, 5.286, 4.827], ["C", 7.136, 6.223, 6.366]]}, "atoms_between_A": [["C", 0.761, 2.226, 3.286], ["W", 5.209, 3.287, 3.286], ["C", 6.471, 5.013, 3.8], ["W", 4.545, 6.077, 3.801], ["C", 4.613, 1.435, 4.314], ["W", 2.687, 2.497, 4.314], ["C", 3.948, 4.224, 4.827], ["W", 2.022, 5.285, 4.825], ["C", 2.091, 0.646, 5.339], ["W", 6.54, 1.707, 5.341], ["C", 1.424, 3.435, 5.852], ["W", 5.873, 4.493, 5.85], ["C", 7.135, 6.222, 6.358], ["W", 4.018, 0.918, 6.368], ["W", 3.35, 3.704, 6.881], ["C", 5.274, 2.645, 6.883], ["W", 1.497, 0.126, 7.387], ["C", 4.612, 5.427, 7.396], ["C", 2.755, 1.859, 7.902], ["W", 0.828, 2.918, 7.905], ["W", 6.539, 5.688, 8.395], ["C", 2.096, 4.635, 8.44], ["C", 0.232, 1.068, 8.868], ["W", 4.67, 2.146, 8.947], ["W", 4.026, 4.906, 9.461], ["C", 5.937, 3.836, 9.476], ["C", 4.072, 0.268, 9.927], ["W", 2.156, 1.342, 9.949], ["W", 1.52, 4.1, 10.489], ["C", 3.437, 3.123, 10.54], ["W", 5.998, 0.515, 10.833], ["C", 2.743, 5.86, 11.01], ["C", 0.852, 2.239, 11.27], ["W", 5.403, 3.291, 11.588], ["W", 4.766, 6.157, 11.945], ["C", 6.602, 5.062, 12.127], ["C", 5.259, 1.467, 12.608], ["W", 1.166, 0.843, 12.863], ["W", 3.005, 4.278, 13.215], ["C", 1.201, 5.329, 13.215], ["C", 1.844, 2.604, 13.853], ["W", 3.648, 1.524, 13.905], ["C", 3.648, 6.087, 14.253], ["W", 5.552, 5.034, 14.285], ["W", 6.211, 2.283, 14.768], ["C", 4.291, 3.382, 14.802], ["W", 1.685, 5.857, 15.298], ["C", 4.947, 0.555, 15.341], ["C", 6.806, 4.126, 15.826], ["W", 2.356, 3.09, 15.851], ["C", 1.08, 1.347, 16.335], ["W", 3.026, 0.28, 16.352], ["C", 2.954, 4.945, 16.858], ["W", 4.878, 3.875, 16.861], ["W", 5.547, 1.081, 17.371], ["C", 3.615, 2.146, 17.377], ["W", 1.027, 4.662, 17.887], ["C", 5.477, 5.72, 17.889], ["C", 6.141, 2.934, 18.396], ["W", 1.689, 1.871, 18.401], ["C", 0.427, 0.142, 18.912], ["W", 3.548, 5.453, 18.913], ["C", 2.285, 3.726, 19.425], ["W", 4.214, 2.663, 19.425], ["C", 2.952, 0.937, 19.938], ["W", 6.071, 6.242, 19.94], ["C", 4.809, 4.515, 20.452], ["W", 6.737, 3.454, 20.452], ["C", 5.475, 1.727, 20.965], ["W", 1.025, 0.665, 20.966], ["C", 7.332, 5.306, 21.478], ["W", 2.883, 4.245, 21.48]], "upper_crystal": {"fills_the_heights_above_A": 21.734, "vectors_A": [[-6.3756, 0.0, 0.0], [-1.1919, -6.3683, 0.0], [0.6653, -2.7888, 0.5131]], "atoms_A": [["W", -0.83, 1.082, 17.372], ["C", 0.431, 0.145, 18.912]]}}, "run_times": ["r²SCAN relaxation between two leads, in our DFT code (128 atoms): 398 s on 32 vCPUs (AMD EPYC 9755).", "r²SCAN transmission in our DFT code (268 atoms): 6,798 s on 32 vCPUs (Intel Xeon).", "PBEsol transmission in our DFT code (268 atoms): 3,533 s on 32 vCPUs (AMD EPYC).", "LAK transmission in our DFT code, in which at least one calculation stopped for want of memory: 189 s on 32 vCPUs (AMD EPYC 9755).", "LAK transmission in our DFT code (268 atoms): 528 s on one H100.", "transmission in our DFT code, with no result as it ran out of memory: 214 s on one H100.", "PBEsol+SOC transmission in our DFT code, in which at least one calculation stopped for want of memory: 673 s on 32 vCPUs (AMD EPYC).", "PBEsol+SOC transmission in our DFT code (268 atoms): 2,714 s on one H100."]}